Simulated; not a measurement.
{"formula": "Bi2O3", "space_group": "P-42_1c", "property": "infrared spectrum", "method": {"name": "r²SCAN, from the harmonic vibrations at Γ and the Born charges", "program": "dft", "known_error": "In our tests of r²SCAN on 200 measured infrared and Raman lines of 41 crystals, half of the frequencies were within 1.6% and nine in ten within 7%, soft ones worst, but no intensity was compared with a measurement."}, "notes": ["By symmetry, the optical modes are 7A1 + 7B1, seen in Raman spectra alone; 6B2 + 15E, seen in both Raman and infrared spectra; and 7A2, seen in neither.", "The lines are at their harmonic, transverse frequencies. Stability away from Γ wasn't calculated. Only some are described one by one, mostly the strongest. Intensities are areas, averaged over directions and for a mole of the formula as it's written. A relative one has the largest as 100, and is null where symmetry forbids the line. Brackets give the direction of the field that is absorbed. Only the main shares of the kinetic energy are given. A line with no motion named may still stretch bonds.", "The values leave out spin–orbit coupling.", "The remaining notes are on the crystal's structure and ground state.", "A real form can lie above another if it is made at high pressure or temperature. DFT can also misrank two forms, as r²SCAN puts rutile above anatase, and hcp Co above bcc.", "With spin–orbit coupling a gap in r²SCAN is usually too narrow, so it needn't be nearer the real one than the gap without."], "caution": "Some of these results are doubtful; see the notes after them.", "values": {"infrared_active_lines": 21, "strongest_line_cm-1": 271, "its_intensity_km_per_mol": 730, "total_intensity_km_per_mol": 5345, "highest_polar_longitudinal_frequency_cm-1": 646, "lines": [{"frequency_cm-1": 30, "symmetry": "B1", "relative_intensity": null, "raman_active": true, "kinetic_energy": "Bi 88%"}, {"frequency_cm-1": 179, "symmetry": "E (⊥ c)", "relative_intensity": 47, "raman_active": true, "kinetic_energy": "O 67%, Bi 33%"}, {"frequency_cm-1": 224, "symmetry": "E (⊥ c)", "relative_intensity": 86, "raman_active": true, "kinetic_energy": "O 96%"}, {"frequency_cm-1": 271, "symmetry": "E (⊥ c)", "relative_intensity": 100, "raman_active": true, "kinetic_energy": "O 96%", "motion": "stretches Bi–O"}, {"frequency_cm-1": 310, "symmetry": "B2 (∥ c)", "relative_intensity": 85, "raman_active": true, "kinetic_energy": "O 82%, Bi 18%"}, {"frequency_cm-1": 334, "symmetry": "B2 (∥ c)", "relative_intensity": 50, "raman_active": true, "kinetic_energy": "O 95%", "motion": "stretches Bi–O"}, {"frequency_cm-1": 466, "symmetry": "E (⊥ c)", "relative_intensity": 66, "raman_active": true, "kinetic_energy": "O 98%", "motion": "stretches Bi–O"}, {"frequency_cm-1": 506, "symmetry": "E (⊥ c)", "relative_intensity": 46, "raman_active": true, "kinetic_energy": "O 97%", "motion": "stretches Bi–O"}, {"frequency_cm-1": 552, "symmetry": "B2 (∥ c)", "relative_intensity": 70, "raman_active": true, "kinetic_energy": "O 98%", "motion": "stretches Bi–O"}, {"frequency_cm-1": 634, "symmetry": "E (⊥ c)", "relative_intensity": 4, "raman_active": true, "kinetic_energy": "O 97%", "motion": "stretches Bi–O"}], "all_absorbing_lines_cm-1": [48, 61, 71, 88, 101, 120, 145, 161, 179, 187, 224, 237, 271, 310, 334, 363, 466, 506, 552, 612, 634], "their_relative_intensities": [1, 32, 4, 0, 8, 11, 7, 16, 47, 17, 86, 3, 100, 85, 50, 42, 66, 46, 70, 36, 4]}, "structure": {"cell": {"a": 7.853, "c": 5.633}, "sites": [["Bi", "8e", 0.0272, 0.2586, 0.2427], ["O", "4d", 0, 0.5, 0.4013], ["O", "8e", 0.1789, 0.2114, 0.5474]], "relaxed_in": "r²SCAN", "starting_structure": "a measured one from the Crystallography Open Database"}, "ground_state": {"method": "r²SCAN", "program": "dft", "energy_above_hull_meV_per_atom": 8, "magnetic_order": "none"}, "notes_on_the_results": {"notes": ["The second strongest line, at 224 cm⁻¹, is 86% as strong as the strongest, so a small error could make them change places.", "The Born charges, as means over directions and each element's atoms, are 4.15 for Bi and −2.76 for O.", "The remaining notes are on the crystal's structure and ground state.", "The crystal lies 8 meV per atom above another structure of this formula, a measured one (COD 1526458) in space group P2_1/c.", "Without spin–orbit coupling, a wide gap in r²SCAN of an oxide of Bi is typically within about 10% of the measured edge of absorption."]}, "run_times": {"this_property": ["r²SCAN DFPT Γ-point phonons, permittivity and Born charges with their ground state (20 atoms, 48 k-points, 288-point k-mesh for the field's response in a reduced basis): 5.4 min on 16 vCPUs (AMD EPYC)."]}}